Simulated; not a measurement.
{"formula": "CsO3", "space_group": "P2_1/c", "property": "electronic permittivity and Born charges", "method": {"name": "HSE06 perturbation theory, with the ions held, on the structure from r²SCAN, in its magnetic order", "program": "dft", "known_error": "In our tests of HSE06 on 15 magnetic insulators, beside four in which it gave no value or didn't finish, the electronic permittivity was typically 6% from the measured one, and no crystal's mean error was much over 10%, except in two compounds of Eu, whose values were 20 and 51% too high."}, "notes": ["The indices and the reflectance, at normal incidence, hold well below the gap and above the vibrations, and the polarisability is by Clausius and Mossotti's relation. A single permittivity is a mean over directions, and the single index and the reflectance follow from the mean electronic permittivity. The principal indices are listed lowest first, and the birefringence is their spread.", "Tensors have x along a and y in the plane of a and b, and a Born tensor is that of the atom at its site's listed position, with a row for each direction of the field. An element's sites are numbered in the structure's order.", "The structure's stability wasn't tested in HSE06.", "The remaining notes are on the crystal's structure and ground state.", "r²SCAN can choose the wrong magnetic order, or give one to a crystal that really has none."], "caution": "The crystal's structure or ground state is in some doubt; see the notes after the results.", "structure": {"cell": {"a": 6.687, "b": 6.301, "c": 9.037, "beta": 120.76}, "sites": [["Cs", "4e", 0.2394, 0.2422, 0.087], ["O", "4e", 0.0884, 0.5711, 0.7892], ["O", "4e", 0.258, 0.7158, 0.8713], ["O", "4e", 0.3198, 0.7458, 0.0372]], "relaxed_in": "r²SCAN", "starting_structure": "a calculated one from the Materials Project"}, "values": {"electronic_permittivity": 2.43, "refractive_index": 1.56, "principal_refractive_indices": [1.466, 1.524, 1.683], "birefringence": 0.217, "reflectance_below_the_gap": 0.048, "electronic_polarisability_Å3_per_formula_unit": 6.31, "electronic_permittivity_tensor": [[2.16, 0, 0.1], [0, 2.32, 0], [0.1, 0, 2.82]], "born_charges_e": [{"site": "Cs", "mean": 1.33, "tensor": [[1.3, 0.02, 0.01], [0.04, 1.31, -0.26], [0.01, -0.06, 1.37]]}, {"site": "O1", "mean": -1.0, "tensor": [[-0.67, 0.03, 0.04], [-0.19, -0.99, -0.15], [-0.65, -0.79, -1.35]]}, {"site": "O2", "mean": 0.69, "tensor": [[-0.07, 0.16, 0.33], [0.11, 0.5, 0.89], [0.38, 1.0, 1.64]]}, {"site": "O3", "mean": -1.02, "tensor": [[-0.56, -0.05, -0.39], [0.2, -0.83, -0.67], [0.26, -0.15, -1.67]]}]}, "ground_state": {"method": "r²SCAN", "program": "dft", "energy_above_hull_meV_per_atom": 52, "magnetic_order": "antiferromagnetic", "kind_of_order_is_decided_in_this_method": false}, "notes_on_the_results": {"notes": ["The remaining notes are on the crystal's structure and ground state.", "The magnetic order is undecided, since the lowest states are too close to rank with confidence.", "The gap depends on the order: in r²SCAN and on the same k-points, another state, with a net moment of 0.5 μB per formula unit, has a gap that is 0.08 eV narrower.", "Where a spin is spread over several atoms, as here, the gap in r²SCAN was typically about half of HSE06's in our tests."]}, "run_times": {"this_property": ["HSE06 single point (16 atoms, 18 k-points, spin-polarised): 25 s on 16 vCPUs (AMD EPYC).", "HSE06 DFPT permittivity and Born charges with their ground state (16 atoms, 18 k-points, further k-points of its own for the field's response, spin-polarised): 3.2 min on 32 vCPUs (AMD EPYC).", "Together these used 1.8 vCPU-hours."]}}